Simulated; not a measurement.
{"formula": "Cs2NaScBr6", "space_group": "Fm-3m", "property": "electric field gradients and quadrupole couplings", "method": {"name": "r²SCAN+rVV10", "program": "dft", "known_error": "In our tests on 74 crystals, 83 quadrupole couplings of various elements lay typically 10% from the measured ones, and within 25% four times in five, though small ones can be far off."}, "notes": ["The gradients are for atoms at rest. Vzz is the tensor's principal value of largest size. A coupling is the size of eQVzz/h, for the isotope's tabulated quadrupole moment Q (Stone, IAEA, INDC(NDS)-0833, 2021).", "The remaining notes are on the crystal's structure and ground state.", "The gap of a halide in r²SCAN+rVV10 is typically 25 to 35% too narrow, by our tests."], "structure": {"cell": {"a": 10.977}, "sites": [["Cs", "8c", 0.25, 0.25, 0.25], ["Na", "4a", 0, 0, 0], ["Sc", "4b", 0.5, 0.5, 0.5], ["Br", "24e", 0.2597, 0, 0]], "relaxed_in": "r²SCAN+rVV10", "starting_structure": "a calculated one from the Materials Project"}, "values": {"sites": {"Cs": {"Vzz_1e21_V_per_m2": 0.0}, "Na": {"Vzz_1e21_V_per_m2": 0.0}, "Sc": {"Vzz_1e21_V_per_m2": 0.0}, "Br": {"Vzz_1e21_V_per_m2": 12.5, "asymmetry": 0.0, "Vzz_axis": "along ⟨100⟩ (along its bonds to Na and Sc)", "isotope": "79Br", "quadrupole_coupling_size_MHz": 93.0, "highest_NQR_line_MHz": 46.5}}}, "ground_state": {"method": "r²SCAN+rVV10", "program": "dft", "energy_above_hull_meV_per_atom": 0, "magnetic_order": "none"}, "notes_on_the_results": {"notes": ["Among the atoms of Br, Vzz lies along 3 different directions.", "By Löwdin's projections, Br's p orbital along the axis of Vzz holds 1.77 electrons, and the two across it 1.85 each on average. These counts move charge from anions to cations, so they compare only between sites with like neighbours, and to about 0.03 electron. In our tests an imbalance of under 0.2 electron followed the gradient poorly."]}, "run_times": {"this_property": ["r²SCAN+rVV10 single point with electric field gradients (10 atoms, 5×5×5 k-mesh): 17 s on 4 vCPUs (Intel Xeon).", "r²SCAN+rVV10 single point (10 atoms, 5×5×5 k-mesh): 16 s on 4 vCPUs (Intel Xeon).", "Together these used 2.2 vCPU-minutes."]}}